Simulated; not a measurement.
{"material": "amorphous In₆₆Ga₂₃Sn₁₁ oxide", "family": "amorphous oxide semiconductors", "design": {"base": "In", "second": "Sn", "second_percent": 11, "third": "Ga", "third_percent": 23, "fourth": null, "fourth_percent": 0}, "nominal_atomic_percent": {"Ga": 9.0, "In": 25.83, "O": 60.86, "Sn": 4.31}, "method": "One cell of this glass, which learned potentials quenched from the melt and DFT then relaxed. One cell's values scatter about the glass's. Springs kept the hot anions from pairing. So fast a quench leaves more disorder than a real glass has, and the composition may really crystallise or unmix. VASP then calculated the cells in r²SCAN+rVV10 at one k-point, without spin. A cell counts as relaxed if no force is over 0.15 eV/Å. A learned potential proposes how the ions follow a strain or a field, and directions in which it slides are pinned. That can leave one cell's modulus a fifth too high. The moduli are Voigt's averages, an upper bound. Neighbours are counted within 1.32 times the cation's usual distance to its three nearest anions, and their means are over the cations. The mean bond length averages each kind of bond's median. The formation energy is from the elements' crystals and molecules, whose runs had their own cutoff and k-meshes, with no correction. The electrons' responses are plain r²SCAN's. The spectrum is of independent electrons on a finer mesh, with the empty bands raised by HSE06's shift. Tauc's line is fitted where α is 30,000 to 200,000 per cm, and no gap is given where it ends well below the cells' lowest transitions. The index is at 633 nm, from ε∞ in a finite field, with that spectrum's dispersion.", "check_against_measurements": {"summary": "Against measurements on dense films and bulk glasses of oxides and oxynitrides, this method's mean error, and its root-mean-square error in a change, were: density 1% low and 5% (45 cases); Young's modulus 18% low and 21% (29 cases); index 1% high and 3% (34 cases); dielectric constant κ 3% low and 37% (76 cases); Tauc gap 13% low and 23% (31 cases, and 1 with no value). Over amorphous materials of all sorts, they were 1% high and 2% for 50 bond lengths, and 1% high and 13% for 53 coordination numbers. No formation energy or thermal conductivity was compared.", "properties": {"density": {"bar": "met", "least_change_taken_as_resolved": "12%"}, "Young's modulus": {"bar": "missed, with an error in a change of 21% (23% among films), against a bar of 11% and 64% for predicting no change", "least_change_taken_as_resolved": "26%"}, "refractive index": {"bar": "missed, with an error in a change of 4.1% among films, against a bar of 3.5% and 19% for predicting no change", "least_change_taken_as_resolved": "7%"}, "dielectric constant κ": {"bar": "missed, with an error in a change of 37% (45% among films), against a bar of 15% and 90% for predicting no change", "least_change_taken_as_resolved": "57%"}, "mean bond length": {"bar": "missed, with an error in a change of 2.7% among films, against a bar of 2% and 22% for predicting no change", "least_change_taken_as_resolved": "4%"}, "mean coordination number": {"bar": "missed, with an error in a change of 13% (15% among films), against a bar of 10% and 69% for predicting no change", "least_change_taken_as_resolved": "17%"}}}, "atoms_in_the_cell": {"Ga": 9, "In": 25, "O": 59, "Sn": 4}, "density_g_per_cm3": 6.542, "youngs_modulus_gpa": 106.63, "mean_coordination": 5.316, "mean_bond_length_angstrom": 2.089, "formation_energy_ev_per_atom": -1.847, "bulk_modulus_gpa": 117.249, "shear_modulus_gpa": 39.538, "failures": [], "structure_from_the_learned_potential": {"cubic_cell_side_angstrom": 10.781, "positions_angstrom": {"Ga": [[5.801, 7.559, 1.926], [10.49, 9.837, 7.729], [7.712, 9.989, 6.467], [6.023, 9.917, 3.98], [6.14, 3.428, 0.997], [1.986, 0.059, 9.454], [9.047, 4.947, 0.086], [0.844, 2.585, 0.215], [4.262, 1.873, 5.999]], "In": [[9.247, 9.377, 3.194], [4.349, 9.433, 6.863], [9.584, 1.904, 8.25], [1.574, 10.533, 4.983], [6.208, 6.228, 9.604], [6.302, 3.767, 7.546], [2.703, 2.494, 2.947], [10.307, 2.241, 3.638], [7.087, 2.288, 4.021], [9.294, 4.285, 6.06], [8.602, 8.861, 0.109], [1.713, 3.482, 5.929], [3.221, 5.439, 0.485], [0.75, 4.928, 8.512], [4.675, 4.749, 3.99], [3.875, 8.559, 9.878], [1.205, 10.21, 1.783], [1.009, 5.233, 2.772], [0.77, 7.163, 5.711], [4.951, 0.391, 1.534], [3.676, 6.288, 7.457], [0.772, 7.597, 10.574], [6.589, 6.913, 6.01], [3.434, 7.803, 4.1], [8.902, 7.041, 8.293]], "O": [[1.956, 6.317, 4.271], [0.01, 0.899, 0.648], [10.358, 8.664, 1.264], [5.034, 5.537, 5.911], [0.501, 0.517, 8.499], [5.426, 8.613, 5.164], [8.109, 6.856, 10.294], [0.474, 9.209, 6.191], [2.584, 6.811, 9.494], [2.966, 7.91, 6.176], [5.045, 7.695, 8.244], [2.12, 9.225, 3.469], [4.764, 10.446, 10.388], [9.118, 0.128, 7.116], [5.624, 0.876, 3.534], [1.998, 9.429, 10.759], [0.873, 3.117, 2.033], [7.211, 4.531, 0.001], [1.704, 6.545, 1.324], [9.844, 3.162, 10.456], [4.941, 7.003, 0.36], [7.173, 5.818, 7.773], [8.82, 2.452, 5.104], [0.071, 4.283, 4.503], [1.956, 4.05, 10.019], [8.054, 8.205, 6.711], [10.191, 6.079, 6.947], [10.179, 8.585, 9.067], [7.6, 7.597, 2.323], [7.821, 5.485, 4.853], [5.283, 9.254, 2.398], [2.971, 0.73, 2.06], [7.09, 9.262, 9.614], [10.698, 0.053, 3.442], [0.141, 3.285, 7.34], [6.143, 10.58, 7.293], [3.538, 3.148, 4.766], [1.347, 1.816, 4.669], [3.037, 9.835, 8.381], [5.937, 2.596, 5.855], [6.114, 3.765, 2.831], [8.613, 2.407, 2.408], [9.937, 7.555, 4.068], [3.122, 4.502, 2.506], [1.962, 5.335, 6.898], [4.425, 3.663, 0.328], [4.713, 4.762, 8.676], [3.171, 2.592, 7.372], [3.597, 0.206, 5.625], [8.31, 3.453, 7.73], [8.304, 0.96, 9.637], [10.345, 5.896, 9.832], [8.211, 10.348, 1.585], [9.666, 5.299, 1.859], [4.898, 6.651, 3.206], [2.425, 1.643, 10.239], [7.756, 10.113, 4.581], [6.509, 1.627, 0.704], [5.51, 2.107, 8.812]], "Sn": [[8.757, 1.358, 0.76], [3.704, 2.962, 9.308], [8.703, 6.239, 3.27], [6.373, 0.317, 9.309]]}}, "structure_relaxed_by_dft": {"cubic_cell_side_angstrom": 10.766, "positions_angstrom": {"Ga": [[5.805, 7.553, 1.925], [10.465, 9.835, 7.714], [7.694, 9.994, 6.442], [5.99, 9.926, 3.972], [6.138, 3.416, 0.996], [1.983, 0.049, 9.445], [9.038, 4.946, 0.079], [0.854, 2.585, 0.211], [4.265, 1.862, 5.989]], "In": [[9.224, 9.35, 3.19], [4.333, 9.415, 6.847], [9.576, 1.918, 8.263], [1.559, 10.518, 4.976], [6.202, 6.216, 9.588], [6.295, 3.758, 7.545], [2.704, 2.486, 2.946], [10.295, 2.243, 3.633], [7.083, 2.28, 4.014], [9.277, 4.28, 6.065], [8.59, 8.847, 0.106], [1.714, 3.477, 5.923], [3.23, 5.428, 0.49], [0.751, 4.925, 8.506], [4.679, 4.74, 3.991], [3.872, 8.539, 9.866], [1.19, 10.19, 1.787], [1.017, 5.23, 2.765], [0.77, 7.142, 5.7], [4.924, 0.396, 1.52], [3.665, 6.277, 7.449], [0.773, 7.59, 10.566], [6.575, 6.908, 6.01], [3.433, 7.789, 4.089], [8.887, 7.05, 8.28]], "O": [[1.965, 6.303, 4.261], [0.009, 0.895, 0.647], [10.346, 8.65, 1.274], [5.022, 5.533, 5.91], [0.499, 0.53, 8.491], [5.42, 8.602, 5.153], [8.095, 6.848, 10.292], [0.469, 9.189, 6.183], [2.577, 6.793, 9.474], [2.956, 7.896, 6.167], [5.048, 7.685, 8.229], [2.124, 9.216, 3.461], [4.764, 10.419, 10.365], [9.096, 0.153, 7.107], [5.579, 0.904, 3.526], [2.003, 9.407, 10.754], [0.873, 3.115, 2.034], [7.2, 4.517, 10.749], [1.709, 6.539, 1.319], [9.841, 3.164, 10.42], [4.935, 6.987, 0.363], [7.175, 5.814, 7.76], [8.812, 2.456, 5.098], [0.064, 4.298, 4.499], [1.956, 4.043, 10.014], [8.049, 8.206, 6.686], [10.175, 6.074, 6.947], [10.168, 8.584, 9.063], [7.609, 7.589, 2.337], [7.794, 5.47, 4.856], [5.263, 9.248, 2.384], [2.947, 0.724, 2.045], [7.097, 9.238, 9.567], [10.67, 0.051, 3.447], [0.143, 3.282, 7.333], [6.118, 10.581, 7.267], [3.537, 3.149, 4.768], [1.345, 1.815, 4.664], [3.026, 9.806, 8.364], [5.941, 2.598, 5.845], [6.137, 3.784, 2.828], [8.602, 2.407, 2.402], [9.922, 7.528, 4.074], [3.131, 4.495, 2.498], [1.956, 5.327, 6.885], [4.418, 3.64, 0.334], [4.703, 4.753, 8.673], [3.164, 2.579, 7.367], [3.584, 0.198, 5.609], [8.294, 3.447, 7.734], [8.288, 0.958, 9.627], [10.34, 5.902, 9.826], [8.19, 10.325, 1.58], [9.66, 5.283, 1.856], [4.907, 6.638, 3.206], [2.438, 1.632, 10.228], [7.735, 10.134, 4.555], [6.501, 1.611, 0.713], [5.505, 2.101, 8.805]], "Sn": [[8.744, 1.343, 0.763], [3.702, 2.953, 9.296], [8.694, 6.205, 3.276], [6.368, 0.306, 9.283]]}}, "run_times": ["melt and quench on the learned potential PET-MAD-S 1.6 (with VASP's single points, to correct its pressure), 6 runs (97 to 100 atoms): 3,351 to 4,909 s each on 16 vCPUs (AMD EPYC, Intel Xeon).", "r²SCAN+rVV10 relaxation in VASP, 6 runs (97 to 100 atoms): 1,123 to 5,560 s each on 16 vCPUs (AMD EPYC, Intel Xeon).", "r²SCAN response to a field in VASP, 4 runs (97 to 100 atoms): 1,856 to 4,602 s each on 16 vCPUs (AMD EPYC).", "r²SCAN+rVV10 force constants in VASP, 4 runs (97 to 100 atoms): 1,403 to 2,305 s each on 16 vCPUs (AMD EPYC).", "r²SCAN+rVV10 elastic constants in VASP, 6 runs (97 to 100 atoms): 2,141 to 3,134 s each on 16 vCPUs (AMD EPYC).", "HSE06 levels in VASP, 4 runs (97 to 100 atoms): 255 to 427 s each on 16 vCPUs (AMD EPYC).", "r²SCAN optical spectrum in VASP, 4 runs (97 to 100 atoms): 1,357 to 2,412 s each on 16 vCPUs (AMD EPYC, Intel Xeon)."]}